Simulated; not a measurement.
{"material": "LaPd₅ on InAlP₂(110)", "family": "metallic compounds on III–V and II–VI semiconductors", "design": {"semiconductor": "InAlP2", "face": "(110)", "contact": "LaPd5"}, "name": "LaPd₅ on InAlP₂(110)", "semiconductor": "InAlP2", "semiconductor_face": "(110)", "contact": "LaPd5", "contact_structure": "relaxed from COD 1522597", "contact_space_group": "P6/mmm", "spin": "none, so any magnetic order is left out", "terminating_element": null, "segregated_element": null, "method": "Periodic cells of alternating semiconductor and contact, each with two interfaces and its own orientation of the contact, which takes the strain. The learned potential PET-MAD chose each cell's endings and arrangement. Our DFT code then relaxed all but the semiconductor's middle in r²SCAN (PAW, 480 eV). A barrier joins r²SCAN's Fermi level to the bulk's HSE06 band edges through the electrostatic potential in that middle, with spin–orbit coupling in the valence edge. It and the interface energy are means of the cell's two interfaces. The interface energy is against the bulk semiconductor and the strained contact, whose strain energy is the learned potential's, at the chemical potentials given, which are in the middle of any range that is left free, and against the pure element for any added atoms. That with no reservoir has each cell at the potentials that favour it least, of those that the two crystals allow with the difference between the two mixed elements held as given. A relaxation has settled once its forces are under 0.12 eV/Å and the next step promises under 0.03 eV, or once they are under 0.35 eV/Å and two steps have gained under 0.03 eV.", "check_against_measurements": {"summary": "This method failed its comparison with measurements on such contacts. Against 47 published barriers of cleanly laid contacts on III–V crystals, nearly all pure metals and two on an antimony-covered face, it was 0.30 eV off (root mean square), and 0.19 eV too low on average. The difference between two contacts on one crystal was 0.22 eV off, which is worse than the 0.17 eV of predicting none, though the difference between two semiconductors under one metal did beat that. These compounds, the ordered alloys and interface energies are unchecked. So these values are this method's, and aren't known to be a real contact's.", "properties": {}}, "notes": ["every interface is clean and at 0 K; the search lets the outer 3 to 4 Å of each crystal mix, which for a reactive metal can take up most or all of the contact, as that may be only 11 Å thick", "the search is short and can miss the lowest arrangement, and the barriers have no image lowering or band bending", "the k-mesh is shifted to leave out the zone's centre, so states at a band's very edge aren't sampled; a negative barrier means that the Fermi level lies in the band, and its size is rough", "VASP supplied the band edges' small steps from the k-mesh to the true extrema, and the spin–orbit shift", "the two mixed elements' chemical potentials differ as the energies of formation of InP and AlP do, or as nearly as the contact allows", "InAlP₂ is an ordered crystal, which stands for the alloy with equal parts"], "caution": "Some of these results are doubtful; see the notes after them.", "electron_barrier_eV": 1.15, "hole_barrier_eV": 1.08, "hse06_band_gap_eV": 2.23, "interface_energy_J_per_m2": -0.21, "interface_energy_with_no_reservoir_J_per_m2": 0.26, "values_are": "means over the cells", "cells_without_a_result": 0, "barrier_standard_error_eV": 0.09, "barrier_standard_error_is": "from these cells' scatter", "chemical_potentials_against_the_elements_eV": {"In": -0.36, "Al": -1.1, "P": -0.36, "La": -1.82, "Pd": -0.36}, "cells": [{"contact_face": "(10-11)", "contact_strains_percent": [6.5, -6.5], "area_angstrom2": 68.5, "formula": "Al18In19La11P39Pd46", "electron_barrier_eV": 1.2, "hole_barrier_eV": 1.04, "interface_energy_J_per_m2": -0.44, "rough_electron_barriers_at_the_semiconductors_upper_and_lower_faces_from_the_field_in_its_middle_eV": [1.07, 1.32], "depth_of_the_deepest_atom_whose_bonding_differs_from_the_bulks_angstrom": 4.0, "k_mesh": [6, 2, 1], "largest_force_eV_per_angstrom": 0.087, "relaxation_settled": true, "thickest_mixed_layer_angstrom": 4.5, "contact_atoms": 57, "contact_atoms_over_3.6_angstrom_from_the_semiconductors": 22, "structure_from_the_learned_potential": {"lattice_angstrom": [[0.0, 5.692, 0.0], [-12.035, 0.0, 0.0], [2.887, 1.985, 40.032]], "species": ["La", "La", "Pd", "Pd", "Pd", "Pd", "Pd", "P", "Pd", "Pd", "Pd", "Pd", "P", "La", "P", "La", "Al", "Pd", "Pd", "Pd", "In", "P", "La", "Pd", "P", "P", "Al", "Al", "In", "In", "In", "P", "P", "P", "Al", "P", "Al", "P", "Al", "P", "In", "In", "In", "P", "P", "P", "Al", "P", "Al", "P", "Al", "P", "In", "In", "In", "P", "P", "P", "Al", "P", "Al", "P", "Al", "P", "In", "In", "In", "P", "P", "P", "Al", "P", "Al", "P", "Al", "P", "P", "P", "P", "In", "In", "In", "Al", "Al", "Al", "P", "P", "P", "In", "P", "Pd", "Pd", "Pd", "P", "Pd", "Pd", "In", "Pd", "In", "Pd", "Pd", "La", "La", "Pd", "Pd", "Pd", "P", "Pd", "Pd", "La", "La", "Pd", "Pd", "Pd", "Pd", "Pd", "Pd", "Pd", "Pd", "Pd", "Pd", "La", "La", "Pd", "Pd", "Pd", "Pd", "Pd", "Pd", "Pd", "Pd", "Pd", "Pd"], "cartesian_positions_angstrom": [[-11.779, 2.946, -16.702], [-5.852, 0.347, -16.3], [-2.949, 4.596, -16.174], [-8.99, 4.417, -16.062], [-8.987, 1.528, -16.108], [-2.837, 1.875, -16.098], [-11.261, 5.638, -15.223], [-1.548, 0.366, -15.003], [-4.841, 3.236, -14.817], [-7.468, 2.871, -14.309], [-10.268, 2.922, -14.088], [-3.648, 0.396, -13.73], [-11.836, 1.354, -13.407], [-2.033, 3.334, -13.376], [-5.788, 4.939, -13.366], [-8.683, 0.248, -13.369], [-5.608, 1.813, -12.904], [-11.471, 4.857, -12.513], [-1.502, 0.709, -11.727], [-6.998, 3.729, -11.649], [-9.647, 3.237, -11.454], [-2.804, 2.262, -10.596], [-4.203, 5.23, -10.664], [-0.64, 3.307, -10.534], [-6.293, 1.689, -10.457], [-9.854, 1.143, -10.029], [-11.882, 5.647, -10.11], [-7.822, 5.527, -10.026], [-5.967, 2.8, -8.076], [-9.975, 2.826, -8.032], [-2.066, 2.844, -8.089], [-12.016, 4.379, -8.038], [-7.958, 4.375, -7.953], [-4.027, 4.41, -7.915], [-8.024, 0.0, -6.018], [-10.03, 1.294, -6.018], [-4.012, 0.0, -6.018], [-6.018, 1.294, -6.018], [-12.035, 0.0, -6.018], [-2.006, 1.294, -6.018], [-10.03, 2.846, -4.012], [-6.018, 2.846, -4.012], [-2.006, 2.846, -4.012], [-8.024, 4.398, -4.012], [-4.012, 4.398, -4.012], [-12.035, 4.398, -4.012], [-8.024, 0.0, -2.006], [-10.03, 1.294, -2.006], [-4.012, 0.0, -2.006], [-6.018, 1.294, -2.006], [-12.035, 0.0, -2.006], [-2.006, 1.294, -2.006], [-10.03, 2.846, 0.0], [-6.018, 2.846, 0.0], [-2.006, 2.846, 0.0], [-8.024, 4.398, 0.0], [-4.012, 4.398, 0.0], [-12.035, 4.398, 0.0], [-8.024, 0.0, 2.006], [-10.03, 1.294, 2.006], [-4.012, 0.0, 2.006], [-6.018, 1.294, 2.006], [-12.035, 0.0, 2.006], [-2.006, 1.294, 2.006], [-10.03, 2.846, 4.012], [-6.018, 2.846, 4.012], [-2.006, 2.846, 4.012], [-8.024, 4.398, 4.012], [-4.012, 4.398, 4.012], [-12.035, 4.398, 4.012], [-8.024, 0.0, 6.018], [-10.03, 1.294, 6.018], [-4.012, 0.0, 6.018], [-6.018, 1.294, 6.018], [-12.035, 0.0, 6.018], [-2.006, 1.294, 6.018], [-12.036, 4.364, 7.949], [-4.06, 4.373, 7.991], [-7.984, 4.384, 8.009], [-2.023, 2.864, 8.0], [-10.001, 2.836, 8.075], [-6.025, 2.763, 8.12], [-0.038, 5.696, 9.89], [-4.038, 5.629, 9.999], [-7.97, 5.655, 10.008], [-2.099, 1.364, 10.087], [-10.102, 1.338, 10.144], [-5.983, 1.376, 10.327], [-3.824, 2.919, 11.522], [-11.925, 4.332, 11.812], [-2.157, 5.193, 11.754], [-7.846, 1.978, 11.784], [-9.672, 5.237, 11.833], [-7.416, 4.274, 12.026], [-5.194, 5.15, 12.209], [-10.517, 2.481, 12.183], [-1.083, 2.096, 12.776], [-3.351, 0.98, 13.802], [-9.065, 0.888, 14.058], [-3.183, 3.86, 14.04], [-8.636, 3.739, 14.058], [-5.909, 2.444, 14.148], [-0.356, 5.058, 14.612], [-5.382, 5.253, 14.973], [-10.943, 2.38, 15.107], [-1.538, 2.208, 15.494], [-7.527, 4.918, 15.99], [-9.883, 5.093, 16.238], [-4.037, 2.189, 16.257], [-9.249, 2.254, 17.57], [-3.246, 5.08, 17.39], [-6.267, 0.902, 17.158], [-0.083, 3.677, 17.238], [-6.08, 3.628, 17.262], [-0.023, 0.834, 17.245], [-8.052, 5.053, 18.433], [-2.054, 2.221, 18.342], [-10.636, 5.047, 18.927], [-4.599, 2.127, 18.93], [-7.109, 2.232, 19.473], [-1.173, 5.078, 19.392], [-12.185, 2.254, 20.46], [-5.976, 5.056, 20.53], [-9.121, 0.81, 20.508], [-3.092, 3.622, 20.579], [-9.079, 3.664, 20.566], [-3.082, 0.77, 20.602], [-11.159, 5.127, 21.6], [-5.025, 2.17, 21.751], [-1.625, 5.065, 22.301], [-7.576, 2.118, 22.187], [-10.198, 2.238, 22.585], [-4.168, 5.028, 22.808]]}, "structure_relaxed_in_r2scan": {"lattice_angstrom": [[0.0, 5.692, 0.0], [-12.035, 0.0, 0.0], [2.949, 1.979, 40.021]], "species": ["La", "La", "Pd", "Pd", "Pd", "Pd", "Pd", "P", "Pd", "Pd", "Pd", "Pd", "P", "La", "P", "La", "Al", "Pd", "Pd", "Pd", "In", "P", "La", "Pd", "P", "P", "Al", "Al", "In", "In", "In", "P", "P", "P", "Al", "P", "Al", "P", "Al", "P", "In", "In", "In", "P", "P", "P", "Al", "P", "Al", "P", "Al", "P", "In", "In", "In", "P", "P", "P", "Al", "P", "Al", "P", "Al", "P", "In", "In", "In", "P", "P", "P", "Al", "P", "Al", "P", "Al", "P", "P", "P", "P", "In", "In", "In", "Al", "Al", "Al", "P", "P", "P", "In", "P", "Pd", "Pd", "Pd", "P", "Pd", "Pd", "In", "Pd", "In", "Pd", "Pd", "La", "La", "Pd", "Pd", "Pd", "P", "Pd", "Pd", "La", "La", "Pd", "Pd", "Pd", "Pd", "Pd", "Pd", "Pd", "Pd", "Pd", "Pd", "La", "La", "Pd", "Pd", "Pd", "Pd", "Pd", "Pd", "Pd", "Pd", "Pd", "Pd"], "cartesian_positions_angstrom": [[-11.793, 2.96, -16.781], [-5.817, 0.373, -16.315], [-2.844, 4.575, -16.042], [-9.003, 4.36, -16.099], [-8.988, 1.482, -16.115], [-2.965, 1.899, -16.176], [-11.212, 5.589, -15.266], [-1.572, 0.54, -15.053], [-4.851, 3.285, -14.77], [-7.509, 2.886, -14.326], [-10.348, 2.823, -14.126], [-3.677, 0.467, -13.776], [-12.008, 1.222, -13.568], [-2.015, 3.396, -13.337], [-5.797, 5.004, -13.385], [-8.694, 0.203, -13.394], [-5.66, 1.828, -12.891], [-11.481, 4.795, -12.566], [-1.447, 0.717, -11.718], [-6.917, 3.728, -11.654], [-9.59, 3.223, -11.514], [-2.811, 2.25, -10.624], [-4.228, 5.227, -10.645], [-0.643, 3.304, -10.559], [-6.263, 1.67, -10.446], [-9.834, 1.167, -10.031], [-11.808, 5.596, -10.13], [-7.84, 5.512, -10.041], [-5.978, 2.784, -8.082], [-9.97, 2.833, -8.029], [-2.056, 2.837, -8.098], [-12.01, 4.394, -8.036], [-7.954, 4.38, -7.959], [-4.029, 4.394, -7.914], [-8.024, 0.0, -6.018], [-10.03, 1.294, -6.018], [-4.012, 0.0, -6.018], [-6.018, 1.294, -6.018], [-12.035, 0.0, -6.018], [-2.006, 1.294, -6.018], [-10.03, 2.846, -4.012], [-6.018, 2.846, -4.012], [-2.006, 2.846, -4.012], [-8.024, 4.398, -4.012], [-4.012, 4.398, -4.012], [-12.035, 4.398, -4.012], [-8.024, 0.0, -2.006], [-10.03, 1.294, -2.006], [-4.012, 0.0, -2.006], [-6.018, 1.294, -2.006], [-12.035, 0.0, -2.006], [-2.006, 1.294, -2.006], [-10.03, 2.846, 0.0], [-6.018, 2.846, 0.0], [-2.006, 2.846, 0.0], [-8.024, 4.398, 0.0], [-4.012, 4.398, 0.0], [-12.035, 4.398, 0.0], [-8.024, 0.0, 2.006], [-10.03, 1.294, 2.006], [-4.012, 0.0, 2.006], [-6.018, 1.294, 2.006], [-12.035, 0.0, 2.006], [-2.006, 1.294, 2.006], [-10.03, 2.846, 4.012], [-6.018, 2.846, 4.012], [-2.006, 2.846, 4.012], [-8.024, 4.398, 4.012], [-4.012, 4.398, 4.012], [-12.035, 4.398, 4.012], [-8.024, 0.0, 6.018], [-10.03, 1.294, 6.018], [-4.012, 0.0, 6.018], [-6.018, 1.294, 6.018], [-12.035, 0.0, 6.018], [-2.006, 1.294, 6.018], [-12.047, 4.353, 7.953], [-4.056, 4.371, 8.008], [-8.011, 4.356, 7.989], [-2.028, 2.846, 8.01], [-10.022, 2.82, 8.069], [-6.032, 2.767, 8.115], [-0.047, 5.666, 9.894], [-4.044, 5.629, 10.006], [-8.004, 5.635, 9.96], [-2.081, 1.342, 10.107], [-10.121, 1.302, 10.117], [-6.042, 1.326, 10.291], [-3.874, 2.841, 11.559], [-11.872, 4.422, 11.89], [-2.185, 5.144, 11.752], [-7.868, 1.946, 11.802], [-9.579, 5.268, 11.865], [-7.397, 4.218, 11.976], [-5.186, 5.112, 12.183], [-10.483, 2.522, 12.183], [-1.127, 2.243, 12.773], [-3.382, 1.0, 13.781], [-9.143, 0.965, 14.113], [-3.22, 3.886, 14.047], [-8.57, 3.88, 14.12], [-5.942, 2.409, 14.214], [-0.464, 5.169, 14.637], [-5.476, 5.242, 14.92], [-10.914, 2.547, 15.149], [-1.506, 2.203, 15.484], [-7.548, 5.088, 16.104], [-9.881, 5.087, 16.275], [-4.01, 2.32, 16.252], [-9.218, 2.274, 17.59], [-3.275, 5.129, 17.423], [-6.136, 0.924, 17.197], [-0.154, 3.79, 17.218], [-6.151, 3.638, 17.196], [0.038, 0.923, 17.28], [-8.024, 5.118, 18.465], [-2.056, 2.25, 18.29], [-10.602, 5.043, 18.912], [-4.562, 2.38, 18.941], [-7.081, 2.19, 19.451], [-1.11, 5.118, 19.438], [-12.184, 2.239, 20.46], [-5.905, 5.023, 20.576], [-9.125, 0.824, 20.517], [-2.936, 3.607, 20.681], [-9.036, 3.65, 20.544], [-3.171, 0.73, 20.468], [-11.147, 5.072, 21.573], [-4.982, 2.188, 21.722], [-1.583, 5.368, 22.28], [-7.525, 2.107, 22.158], [-10.135, 2.261, 22.609], [-4.05, 5.0, 22.891]]}}, {"contact_face": "(11-21)", "contact_strains_percent": [0.9, -6.1], "area_angstrom2": 91.3, "formula": "Al24In28La14P52Pd54", "electron_barrier_eV": 1.27, "hole_barrier_eV": 0.96, "interface_energy_J_per_m2": -0.3, "rough_electron_barriers_at_the_semiconductors_upper_and_lower_faces_from_the_field_in_its_middle_eV": [1.22, 1.32], "k_mesh": [4, 2, 1], "largest_force_eV_per_angstrom": 0.082, "relaxation_settled": true, "thickest_mixed_layer_angstrom": 4.9, "contact_atoms": 68, "contact_atoms_over_3.6_angstrom_from_the_semiconductors": 25, "structure_from_the_learned_potential": {"lattice_angstrom": [[4.012, 5.692, 0.0], [-12.035, 5.692, 0.0], [-3.262, -1.357, 39.393]], "species": ["La", "La", "Pd", "Pd", "Pd", "Pd", "Pd", "Pd", "Pd", "Pd", "La", "P", "P", "Pd", "Pd", "P", "La", "Pd", "Pd", "Pd", "Pd", "La", "La", "Pd", "In", "Pd", "Pd", "In", "P", "In", "In", "P", "Pd", "P", "P", "P", "Al", "Al", "Al", "Al", "In", "In", "In", "In", "P", "P", "P", "P", "Al", "P", "Al", "P", "Al", "P", "Al", "P", "In", "In", "In", "In", "P", "P", "P", "P", "Al", "P", "Al", "P", "Al", "P", "Al", "P", "In", "In", "In", "In", "P", "P", "P", "P", "Al", "P", "Al", "P", "Al", "P", "Al", "P", "In", "In", "In", "In", "P", "P", "P", "P", "Al", "P", "Al", "P", "Al", "P", "Al", "P", "P", "P", "P", "P", "In", "In", "In", "In", "Al", "Al", "Al", "Al", "P", "P", "P", "P", "Pd", "Pd", "P", "Pd", "P", "In", "Pd", "Pd", "Pd", "In", "In", "Pd", "La", "In", "P", "La", "Pd", "Pd", "Pd", "Pd", "Pd", "Pd", "Pd", "La", "La", "P", "Pd", "Pd", "Pd", "Pd", "La", "La", "Pd", "Pd", "Pd", "Pd", "Pd", "Pd", "Pd", "Pd", "Pd", "Pd", "La", "La", "Pd", "Pd", "Pd", "Pd", "Pd", "Pd", "Pd", "Pd"], "cartesian_positions_angstrom": [[-7.724, 5.537, -17.361], [-1.742, 2.565, -16.923], [-8.638, 8.224, -16.857], [-2.729, 5.486, -16.714], [-5.944, 7.835, -16.947], [0.058, 5.211, -16.718], [2.701, 5.407, -16.638], [-5.076, 4.125, -16.574], [-10.998, 6.94, -16.687], [-3.378, 8.355, -16.64], [-7.222, 10.081, -15.032], [-4.149, 5.325, -14.853], [-4.244, 9.65, -14.806], [1.815, 3.117, -14.788], [-8.984, 6.366, -14.738], [-0.101, 4.407, -14.619], [-1.618, 7.32, -14.626], [1.35, 6.459, -14.371], [-4.974, 7.502, -14.29], [-2.355, 3.74, -14.226], [-6.358, 5.064, -14.09], [-0.024, 1.973, -12.671], [-7.776, 7.467, -12.407], [-3.829, 5.246, -12.396], [2.125, 4.599, -12.496], [-8.804, 4.574, -12.442], [-0.508, 5.29, -12.409], [-3.457, 2.24, -12.126], [-7.289, 10.405, -12.031], [-4.465, 7.795, -11.65], [-6.122, 4.004, -11.6], [-2.1, 4.609, -10.937], [-1.985, 7.082, -10.688], [-9.974, 7.254, -10.19], [-1.83, 1.272, -10.127], [-6.181, 6.824, -9.912], [-8.339, 5.466, -10.004], [0.097, 5.772, -9.943], [-7.786, 11.418, -9.951], [-3.992, 5.704, -9.747], [-2.034, 8.294, -8.294], [-1.982, 2.848, -8.084], [-9.997, 8.568, -8.033], [-6.038, 8.513, -8.005], [0.03, 4.412, -8.002], [-7.985, 10.115, -7.996], [-8.008, 4.303, -7.983], [-4.082, 4.268, -7.906], [-8.024, 5.692, -6.018], [-6.018, 6.986, -6.018], [-4.012, 5.692, -6.018], [-2.006, 6.986, -6.018], [-12.035, 5.692, -6.018], [-10.03, 6.986, -6.018], [0.0, 5.692, -6.018], [-2.006, 1.294, -6.018], [-6.018, 8.538, -4.012], [-6.018, 2.846, -4.012], [2.006, 2.846, -4.012], [-2.006, 2.846, -4.012], [-8.024, 4.398, -4.012], [-4.012, 4.398, -4.012], [-8.024, 10.09, -4.012], [0.0, 4.398, -4.012], [-8.024, 5.692, -2.006], [-6.018, 6.986, -2.006], [-4.012, 5.692, -2.006], [-2.006, 6.986, -2.006], [-12.035, 5.692, -2.006], [-10.03, 6.986, -2.006], [0.0, 5.692, -2.006], [-2.006, 1.294, -2.006], [-6.018, 8.538, 0.0], [-6.018, 2.846, 0.0], [2.006, 2.846, 0.0], [-2.006, 2.846, 0.0], [-8.024, 4.398, 0.0], [-4.012, 4.398, 0.0], [-8.024, 10.09, 0.0], [0.0, 4.398, 0.0], [-8.024, 5.692, 2.006], [-6.018, 6.986, 2.006], [-4.012, 5.692, 2.006], [-2.006, 6.986, 2.006], [-12.035, 5.692, 2.006], [-10.03, 6.986, 2.006], [0.0, 5.692, 2.006], [-2.006, 1.294, 2.006], [-6.018, 8.538, 4.012], [-6.018, 2.846, 4.012], [2.006, 2.846, 4.012], [-2.006, 2.846, 4.012], [-8.024, 4.398, 4.012], [-4.012, 4.398, 4.012], [-8.024, 10.09, 4.012], [0.0, 4.398, 4.012], [-8.024, 5.692, 6.018], [-6.018, 6.986, 6.018], [-4.012, 5.692, 6.018], [-2.006, 6.986, 6.018], [-12.035, 5.692, 6.018], [-10.03, 6.986, 6.018], [0.0, 5.692, 6.018], [-2.006, 1.294, 6.018], [-0.065, 4.265, 7.928], [-3.924, 4.41, 7.991], [-8.054, 4.449, 7.994], [-8.049, 10.004, 7.921], [-1.998, 8.626, 8.041], [-10.066, 8.462, 8.144], [-5.994, 8.493, 8.109], [-2.042, 2.685, 8.093], [-0.248, 5.437, 9.951], [-8.226, 5.784, 9.983], [-3.267, 5.27, 10.115], [-8.095, 11.372, 9.81], [-1.724, 7.342, 10.227], [-10.258, 7.039, 10.328], [-6.403, 7.357, 10.421], [1.768, 6.761, 10.18], [-4.007, 7.467, 10.94], [-3.667, 2.886, 11.048], [-1.616, 4.194, 11.538], [-5.527, 5.19, 11.238], [-7.71, 4.075, 11.542], [-7.158, 9.402, 11.943], [-9.905, 6.076, 12.622], [2.461, 4.892, 11.673], [-1.036, 6.37, 12.512], [-5.297, 3.303, 13.148], [-9.586, 8.78, 13.692], [-4.881, 8.98, 13.372], [-0.818, 1.807, 12.959], [-3.583, 6.372, 13.554], [0.982, 5.494, 13.519], [-7.162, 6.228, 13.58], [-11.005, 7.033, 15.195], [0.056, 4.086, 15.095], [-2.907, 8.5, 15.306], [-4.55, 4.517, 15.443], [2.61, 5.321, 15.423], [-5.358, 7.268, 15.53], [-8.323, 7.712, 15.762], [-6.374, 10.049, 15.671], [-0.391, 7.038, 15.84], [-2.259, 4.281, 15.948], [-7.121, 5.285, 16.312], [-1.362, 2.182, 16.271], [-4.5, 8.984, 17.699], [1.452, 6.087, 17.943], [1.904, 3.214, 17.847], [-3.909, 6.182, 18.102], [4.109, 6.131, 17.655], [-1.866, 9.165, 17.842], [-6.724, 7.379, 17.925], [-0.843, 4.582, 17.875], [-9.186, 6.13, 17.832], [-3.226, 3.274, 17.948], [-6.727, 9.856, 18.93], [-0.827, 7.026, 19.024], [-8.257, 7.881, 20.116], [-2.242, 5.03, 20.301], [-1.53, 2.216, 20.255], [-7.455, 5.127, 20.087], [0.413, 5.084, 20.318], [-5.522, 7.925, 20.283], [-10.682, 6.627, 20.055], [-4.582, 3.696, 20.3], [3.063, 5.091, 20.088], [-2.872, 8.003, 20.435], [1.731, 3.144, 21.498], [-4.334, 6.026, 21.648]]}, "structure_relaxed_in_r2scan": {"lattice_angstrom": [[4.012, 5.692, 0.0], [-12.035, 5.692, 0.0], [-3.191, -1.364, 39.396]], "species": ["La", "La", "Pd", "Pd", "Pd", "Pd", "Pd", "Pd", "Pd", "Pd", "La", "P", "P", "Pd", "Pd", "P", "La", "Pd", "Pd", "Pd", "Pd", "La", "La", "Pd", "In", "Pd", "Pd", "In", "P", "In", "In", "P", "Pd", "P", "P", "P", "Al", "Al", "Al", "Al", "In", "In", "In", "In", "P", "P", "P", "P", "Al", "P", "Al", "P", "Al", "P", "Al", "P", "In", "In", "In", "In", "P", "P", "P", "P", "Al", "P", "Al", "P", "Al", "P", "Al", "P", "In", "In", "In", "In", "P", "P", "P", "P", "Al", "P", "Al", "P", "Al", "P", "Al", "P", "In", "In", "In", "In", "P", "P", "P", "P", "Al", "P", "Al", "P", "Al", "P", "Al", "P", "P", "P", "P", "P", "In", "In", "In", "In", "Al", "Al", "Al", "Al", "P", "P", "P", "P", "Pd", "Pd", "P", "Pd", "P", "In", "Pd", "Pd", "Pd", "In", "In", "Pd", "La", "In", "P", "La", "Pd", "Pd", "Pd", "Pd", "Pd", "Pd", "Pd", "La", "La", "P", "Pd", "Pd", "Pd", "Pd", "La", "La", "Pd", "Pd", "Pd", "Pd", "Pd", "Pd", "Pd", "Pd", "Pd", "Pd", "La", "La", "Pd", "Pd", "Pd", "Pd", "Pd", "Pd", "Pd", "Pd"], "cartesian_positions_angstrom": [[-7.796, 5.526, -17.384], [-1.784, 2.551, -16.954], [-8.668, 8.207, -16.847], [-2.743, 5.508, -16.657], [-5.971, 7.861, -16.905], [0.03, 5.217, -16.703], [2.678, 5.392, -16.641], [-5.161, 4.229, -16.677], [-11.016, 6.917, -16.675], [-3.4, 8.374, -16.643], [-7.235, 10.047, -15.028], [-4.157, 5.178, -14.836], [-4.286, 9.618, -14.778], [1.827, 3.097, -14.767], [-8.978, 6.366, -14.748], [-0.072, 4.388, -14.611], [-1.572, 7.38, -14.646], [1.346, 6.449, -14.363], [-4.892, 7.395, -14.346], [-2.325, 3.719, -14.208], [-6.384, 5.046, -14.129], [-0.011, 1.944, -12.659], [-7.759, 7.466, -12.388], [-3.804, 5.277, -12.418], [2.096, 4.574, -12.485], [-8.807, 4.643, -12.428], [-0.532, 5.251, -12.413], [-3.458, 2.221, -12.116], [-7.28, 10.412, -12.05], [-4.408, 7.821, -11.704], [-6.115, 4.032, -11.616], [-2.116, 4.585, -10.916], [-1.953, 7.116, -10.716], [-9.976, 7.234, -10.188], [-1.844, 1.241, -10.132], [-6.13, 6.836, -9.93], [-8.325, 5.479, -9.986], [0.064, 5.752, -9.949], [-7.784, 11.394, -9.937], [-3.947, 5.729, -9.748], [-2.025, 8.284, -8.299], [-1.987, 2.849, -8.084], [-10.009, 8.565, -8.033], [-6.028, 8.519, -8.004], [0.018, 4.407, -8.0], [-7.99, 10.1, -7.991], [-7.999, 4.311, -7.979], [-4.078, 4.28, -7.913], [-8.024, 5.692, -6.018], [-6.018, 6.986, -6.018], [-4.012, 5.692, -6.018], [-2.006, 6.986, -6.018], [-12.035, 5.692, -6.018], [-10.03, 6.986, -6.018], [0.0, 5.692, -6.018], [-2.006, 1.294, -6.018], [-6.018, 8.538, -4.012], [-6.018, 2.846, -4.012], [2.006, 2.846, -4.012], [-2.006, 2.846, -4.012], [-8.024, 4.398, -4.012], [-4.012, 4.398, -4.012], [-8.024, 10.09, -4.012], [0.0, 4.398, -4.012], [-8.024, 5.692, -2.006], [-6.018, 6.986, -2.006], [-4.012, 5.692, -2.006], [-2.006, 6.986, -2.006], [-12.035, 5.692, -2.006], [-10.03, 6.986, -2.006], [0.0, 5.692, -2.006], [-2.006, 1.294, -2.006], [-6.018, 8.538, 0.0], [-6.018, 2.846, 0.0], [2.006, 2.846, 0.0], [-2.006, 2.846, 0.0], [-8.024, 4.398, 0.0], [-4.012, 4.398, 0.0], [-8.024, 10.09, 0.0], [0.0, 4.398, 0.0], [-8.024, 5.692, 2.006], [-6.018, 6.986, 2.006], [-4.012, 5.692, 2.006], [-2.006, 6.986, 2.006], [-12.035, 5.692, 2.006], [-10.03, 6.986, 2.006], [0.0, 5.692, 2.006], [-2.006, 1.294, 2.006], [-6.018, 8.538, 4.012], [-6.018, 2.846, 4.012], [2.006, 2.846, 4.012], [-2.006, 2.846, 4.012], [-8.024, 4.398, 4.012], [-4.012, 4.398, 4.012], [-8.024, 10.09, 4.012], [0.0, 4.398, 4.012], [-8.024, 5.692, 6.018], [-6.018, 6.986, 6.018], [-4.012, 5.692, 6.018], [-2.006, 6.986, 6.018], [-12.035, 5.692, 6.018], [-10.03, 6.986, 6.018], [0.0, 5.692, 6.018], [-2.006, 1.294, 6.018], [-0.05, 4.254, 7.935], [-3.918, 4.418, 7.991], [-8.045, 4.435, 7.992], [-8.055, 10.003, 7.917], [-1.978, 8.634, 8.017], [-10.055, 8.444, 8.158], [-6.002, 8.493, 8.103], [-2.038, 2.688, 8.083], [-0.236, 5.452, 9.938], [-8.197, 5.756, 9.968], [-3.256, 5.271, 10.132], [-8.064, 11.348, 9.824], [-1.734, 7.312, 10.182], [-10.207, 6.991, 10.341], [-6.376, 7.341, 10.413], [1.794, 6.732, 10.157], [-3.997, 7.433, 11.042], [-3.623, 2.833, 11.066], [-1.578, 4.182, 11.494], [-5.524, 5.132, 11.177], [-7.751, 4.06, 11.548], [-7.142, 9.468, 11.928], [-9.967, 6.22, 12.763], [2.434, 4.856, 11.655], [-1.038, 6.341, 12.521], [-5.282, 3.29, 13.126], [-9.612, 8.853, 13.745], [-4.924, 9.029, 13.403], [-0.886, 1.834, 12.974], [-3.534, 6.379, 13.642], [0.968, 5.489, 13.524], [-7.101, 6.231, 13.465], [-11.061, 7.089, 15.268], [0.018, 4.13, 15.125], [-2.92, 8.541, 15.283], [-4.566, 4.504, 15.448], [2.532, 5.444, 15.44], [-5.375, 7.273, 15.521], [-8.364, 7.578, 15.657], [-6.483, 10.053, 15.718], [-0.413, 7.058, 15.9], [-2.295, 4.305, 15.981], [-7.112, 5.284, 16.323], [-1.382, 2.235, 16.34], [-4.514, 8.986, 17.653], [1.449, 6.118, 17.98], [1.928, 3.233, 17.868], [-3.918, 6.208, 18.141], [4.098, 6.192, 17.718], [-1.889, 9.198, 17.885], [-6.789, 7.43, 17.866], [-0.854, 4.629, 17.864], [-9.199, 6.121, 17.813], [-3.255, 3.307, 17.985], [-6.724, 9.858, 18.925], [-0.822, 7.049, 19.048], [-8.229, 7.851, 20.138], [-2.229, 5.024, 20.298], [-1.46, 2.242, 20.256], [-7.452, 5.119, 20.082], [0.426, 5.084, 20.325], [-5.517, 7.875, 20.228], [-10.634, 6.589, 20.087], [-4.586, 3.721, 20.337], [3.069, 5.094, 20.097], [-2.869, 8.02, 20.435], [1.742, 3.132, 21.484], [-4.282, 6.044, 21.681]]}}, {"contact_face": "(10-10)", "contact_strains_percent": [0.1, -4.5], "area_angstrom2": 91.3, "formula": "Al24In28La13P52Pd51", "electron_barrier_eV": 0.98, "hole_barrier_eV": 1.25, "interface_energy_J_per_m2": 0.11, "rough_electron_barriers_at_the_semiconductors_upper_and_lower_faces_from_the_field_in_its_middle_eV": [0.91, 1.05], "k_mesh": [4, 2, 1], "largest_force_eV_per_angstrom": 0.075, "relaxation_settled": true, "thickest_mixed_layer_angstrom": 1.8, "contact_atoms": 64, "contact_atoms_over_3.6_angstrom_from_the_semiconductors": 38, "structure_from_the_learned_potential": {"lattice_angstrom": [[4.012, 5.692, 0.0], [-12.035, 5.692, 0.0], [-0.334, 2.792, 38.636]], "species": ["Pd", "Pd", "Pd", "Pd", "La", "La", "La", "La", "Pd", "Pd", "Pd", "Pd", "P", "Pd", "P", "In", "P", "P", "In", "In", "Pd", "Pd", "In", "Pd", "P", "Al", "Al", "P", "P", "Al", "P", "Al", "In", "In", "In", "In", "P", "P", "P", "P", "Al", "P", "Al", "P", "Al", "P", "Al", "P", "In", "In", "In", "In", "P", "P", "P", "P", "Al", "P", "Al", "P", "Al", "P", "Al", "P", "In", "In", "In", "In", "P", "P", "P", "P", "Al", "P", "Al", "P", "Al", "P", "Al", "P", "In", "In", "In", "In", "P", "P", "P", "P", "Al", "P", "Al", "P", "Al", "P", "Al", "P", "P", "P", "P", "P", "In", "In", "In", "In", "Al", "Al", "P", "P", "Al", "Al", "P", "P", "La", "Pd", "Pd", "P", "Pd", "P", "In", "In", "P", "In", "P", "In", "Pd", "Pd", "Pd", "Pd", "La", "La", "La", "La", "Pd", "Pd", "Pd", "Pd", "Pd", "Pd", "Pd", "Pd", "Pd", "Pd", "Pd", "Pd", "Pd", "Pd", "Pd", "Pd", "La", "La", "La", "La", "Pd", "Pd", "Pd", "Pd", "Pd", "Pd", "Pd", "Pd", "Pd", "Pd", "Pd", "Pd", "Pd", "Pd", "Pd", "Pd"], "cartesian_positions_angstrom": [[-1.057, 3.623, -16.144], [-8.018, 10.708, -16.047], [-6.883, 6.496, -15.943], [-1.967, 7.936, -15.937], [1.316, 4.105, -14.815], [-9.333, 5.69, -14.742], [-3.441, 3.037, -14.665], [-4.423, 7.136, -14.536], [-0.545, 1.52, -14.421], [-7.553, 8.545, -14.292], [-6.485, 4.342, -14.252], [-1.066, 6.119, -14.204], [-8.183, 10.74, -13.664], [-6.809, 6.451, -12.423], [-4.715, 4.794, -12.403], [-1.885, 8.098, -12.326], [-0.022, 4.975, -12.294], [-7.968, 4.234, -12.223], [-9.265, 8.178, -12.154], [-1.162, 2.635, -12.117], [-2.469, 5.177, -12.05], [-11.107, 6.214, -12.013], [-6.323, 9.092, -11.865], [2.321, 5.234, -11.825], [-6.023, 7.03, -10.094], [-4.058, 5.679, -10.109], [-7.921, 5.552, -10.109], [-2.028, 7.017, -10.019], [-1.972, 1.409, -9.982], [0.005, 5.804, -10.047], [-9.935, 6.845, -9.965], [-8.09, 11.366, -9.822], [-10.064, 8.519, -8.054], [-5.991, 8.524, -8.034], [-2.007, 8.553, -8.005], [-2.007, 2.944, -7.958], [-4.039, 4.432, -8.055], [0.028, 4.44, -8.068], [-8.008, 4.383, -8.02], [-8.029, 10.01, -7.942], [-8.024, 5.692, -6.018], [-6.018, 6.986, -6.018], [-4.012, 5.692, -6.018], [-2.006, 6.986, -6.018], [-12.035, 5.692, -6.018], [-10.03, 6.986, -6.018], [0.0, 5.692, -6.018], [-2.006, 1.294, -6.018], [-6.018, 8.538, -4.012], [-6.018, 2.846, -4.012], [2.006, 2.846, -4.012], [-2.006, 2.846, -4.012], [-8.024, 4.398, -4.012], [-4.012, 4.398, -4.012], [-8.024, 10.09, -4.012], [0.0, 4.398, -4.012], [-8.024, 5.692, -2.006], [-6.018, 6.986, -2.006], [-4.012, 5.692, -2.006], [-2.006, 6.986, -2.006], [-12.035, 5.692, -2.006], [-10.03, 6.986, -2.006], [0.0, 5.692, -2.006], [-2.006, 1.294, -2.006], [-6.018, 8.538, 0.0], [-6.018, 2.846, 0.0], [2.006, 2.846, 0.0], [-2.006, 2.846, 0.0], [-8.024, 4.398, 0.0], [-4.012, 4.398, 0.0], [-8.024, 10.09, 0.0], [0.0, 4.398, 0.0], [-8.024, 5.692, 2.006], [-6.018, 6.986, 2.006], [-4.012, 5.692, 2.006], [-2.006, 6.986, 2.006], [-12.035, 5.692, 2.006], [-10.03, 6.986, 2.006], [0.0, 5.692, 2.006], [-2.006, 1.294, 2.006], [-6.018, 8.538, 4.012], [-6.018, 2.846, 4.012], [2.006, 2.846, 4.012], [-2.006, 2.846, 4.012], [-8.024, 4.398, 4.012], [-4.012, 4.398, 4.012], [-8.024, 10.09, 4.012], [0.0, 4.398, 4.012], [-8.024, 5.692, 6.018], [-6.018, 6.986, 6.018], [-4.012, 5.692, 6.018], [-2.006, 6.986, 6.018], [-12.035, 5.692, 6.018], [-10.03, 6.986, 6.018], [0.0, 5.692, 6.018], [-2.006, 1.294, 6.018], [-8.075, 4.332, 7.93], [-4.018, 4.353, 8.017], [-8.063, 10.153, 8.059], [0.027, 4.429, 8.081], [-6.11, 8.554, 8.009], [-1.963, 2.808, 8.031], [-10.016, 8.525, 8.03], [-2.034, 8.517, 8.049], [-4.205, 5.971, 9.739], [-8.204, 5.606, 9.89], [-6.291, 6.987, 10.035], [-2.088, 6.959, 10.038], [-7.969, 11.407, 10.122], [0.854, 5.26, 10.19], [-10.05, 7.107, 10.146], [-1.848, 1.527, 10.231], [-2.092, 4.251, 11.407], [-0.114, 7.151, 11.51], [1.72, 3.369, 11.602], [-8.324, 4.298, 11.826], [-5.108, 5.737, 12.019], [-8.193, 10.218, 12.179], [-6.382, 8.394, 12.213], [-2.97, 7.776, 12.334], [0.444, 5.087, 12.714], [-9.157, 6.604, 12.847], [-4.457, 3.561, 12.838], [-0.296, 1.962, 12.883], [-7.511, 11.293, 14.263], [-0.987, 4.305, 14.399], [-6.859, 7.089, 14.493], [-1.842, 8.567, 14.632], [0.953, 7.246, 14.778], [-4.667, 9.808, 14.87], [-9.758, 9.047, 14.842], [-3.905, 5.675, 14.945], [-0.292, 2.12, 15.85], [-7.237, 9.28, 16.158], [-1.366, 6.376, 16.244], [-6.342, 5.0, 16.332], [0.435, 4.596, 16.934], [-4.594, 3.189, 17.082], [-5.568, 7.463, 17.034], [-10.565, 6.112, 16.859], [2.973, 5.386, 16.845], [-2.074, 3.853, 16.889], [-3.082, 8.19, 17.057], [-8.083, 6.812, 16.977], [1.204, 7.092, 17.81], [-3.792, 5.692, 17.93], [-4.866, 9.985, 17.872], [-9.821, 8.561, 17.822], [-0.296, 2.13, 19.226], [-1.276, 6.41, 19.381], [-6.352, 5.006, 19.487], [-7.336, 9.267, 19.408], [1.778, 4.994, 19.338], [-3.241, 3.554, 19.383], [-4.297, 7.875, 19.467], [-9.371, 6.406, 19.383], [1.271, 7.118, 20.89], [-3.797, 5.719, 20.932], [-4.834, 9.991, 20.99], [-9.9, 8.517, 20.891], [2.987, 5.276, 21.77], [-2.07, 3.904, 21.766], [-3.098, 8.279, 22.005], [-8.06, 6.811, 21.8], [-10.565, 6.065, 21.86], [0.43, 4.628, 21.717], [-4.583, 3.216, 21.757], [-5.544, 7.47, 21.874]]}, "structure_relaxed_in_r2scan": {"lattice_angstrom": [[4.012, 5.692, 0.0], [-12.035, 5.692, 0.0], [-0.317, 2.794, 38.648]], "species": ["Pd", "Pd", "Pd", "Pd", "La", "La", "La", "La", "Pd", "Pd", "Pd", "Pd", "P", "Pd", "P", "In", "P", "P", "In", "In", "Pd", "Pd", "In", "Pd", "P", "Al", "Al", "P", "P", "Al", "P", "Al", "In", "In", "In", "In", "P", "P", "P", "P", "Al", "P", "Al", "P", "Al", "P", "Al", "P", "In", "In", "In", "In", "P", "P", "P", "P", "Al", "P", "Al", "P", "Al", "P", "Al", "P", "In", "In", "In", "In", "P", "P", "P", "P", "Al", "P", "Al", "P", "Al", "P", "Al", "P", "In", "In", "In", "In", "P", "P", "P", "P", "Al", "P", "Al", "P", "Al", "P", "Al", "P", "P", "P", "P", "P", "In", "In", "In", "In", "Al", "Al", "P", "P", "Al", "Al", "P", "P", "La", "Pd", "Pd", "P", "Pd", "P", "In", "In", "P", "In", "P", "In", "Pd", "Pd", "Pd", "Pd", "La", "La", "La", "La", "Pd", "Pd", "Pd", "Pd", "Pd", "Pd", "Pd", "Pd", "Pd", "Pd", "Pd", "Pd", "Pd", "Pd", "Pd", "Pd", "La", "La", "La", "La", "Pd", "Pd", "Pd", "Pd", "Pd", "Pd", "Pd", "Pd", "Pd", "Pd", "Pd", "Pd", "Pd", "Pd", "Pd", "Pd"], "cartesian_positions_angstrom": [[-1.07, 3.635, -16.071], [-8.007, 10.717, -16.033], [-6.878, 6.497, -16.072], [-2.052, 7.906, -15.941], [1.33, 4.151, -14.821], [-9.29, 5.711, -14.769], [-3.507, 2.958, -14.714], [-4.476, 7.091, -14.57], [-0.593, 1.474, -14.39], [-7.575, 8.521, -14.385], [-6.486, 4.383, -14.244], [-1.119, 6.105, -14.203], [-8.102, 10.716, -13.687], [-6.85, 6.554, -12.374], [-4.736, 4.759, -12.392], [-1.92, 8.097, -12.29], [-0.04, 5.029, -12.279], [-7.972, 4.264, -12.231], [-9.212, 8.209, -12.114], [-1.121, 2.646, -12.083], [-2.484, 5.067, -12.044], [-11.103, 6.295, -12.049], [-6.336, 9.15, -11.894], [2.352, 5.228, -11.902], [-6.02, 6.96, -10.064], [-4.061, 5.636, -10.12], [-7.933, 5.545, -10.089], [-2.045, 7.005, -9.99], [-1.957, 1.367, -9.965], [-0.003, 5.83, -10.041], [-9.947, 6.845, -9.962], [-8.064, 11.314, -9.861], [-10.063, 8.526, -8.049], [-6.004, 8.502, -8.051], [-2.011, 8.562, -8.003], [-1.995, 2.933, -7.962], [-4.026, 4.422, -8.043], [0.029, 4.446, -8.066], [-8.029, 4.374, -8.01], [-8.023, 10.01, -7.93], [-8.024, 5.692, -6.018], [-6.018, 6.986, -6.018], [-4.012, 5.692, -6.018], [-2.006, 6.986, -6.018], [-12.035, 5.692, -6.018], [-10.03, 6.986, -6.018], [0.0, 5.692, -6.018], [-2.006, 1.294, -6.018], [-6.018, 8.538, -4.012], [-6.018, 2.846, -4.012], [2.006, 2.846, -4.012], [-2.006, 2.846, -4.012], [-8.024, 4.398, -4.012], [-4.012, 4.398, -4.012], [-8.024, 10.09, -4.012], [0.0, 4.398, -4.012], [-8.024, 5.692, -2.006], [-6.018, 6.986, -2.006], [-4.012, 5.692, -2.006], [-2.006, 6.986, -2.006], [-12.035, 5.692, -2.006], [-10.03, 6.986, -2.006], [0.0, 5.692, -2.006], [-2.006, 1.294, -2.006], [-6.018, 8.538, 0.0], [-6.018, 2.846, 0.0], [2.006, 2.846, 0.0], [-2.006, 2.846, 0.0], [-8.024, 4.398, 0.0], [-4.012, 4.398, 0.0], [-8.024, 10.09, 0.0], [0.0, 4.398, 0.0], [-8.024, 5.692, 2.006], [-6.018, 6.986, 2.006], [-4.012, 5.692, 2.006], [-2.006, 6.986, 2.006], [-12.035, 5.692, 2.006], [-10.03, 6.986, 2.006], [0.0, 5.692, 2.006], [-2.006, 1.294, 2.006], [-6.018, 8.538, 4.012], [-6.018, 2.846, 4.012], [2.006, 2.846, 4.012], [-2.006, 2.846, 4.012], [-8.024, 4.398, 4.012], [-4.012, 4.398, 4.012], [-8.024, 10.09, 4.012], [0.0, 4.398, 4.012], [-8.024, 5.692, 6.018], [-6.018, 6.986, 6.018], [-4.012, 5.692, 6.018], [-2.006, 6.986, 6.018], [-12.035, 5.692, 6.018], [-10.03, 6.986, 6.018], [0.0, 5.692, 6.018], [-2.006, 1.294, 6.018], [-8.06, 4.334, 7.934], [-4.012, 4.349, 8.005], [-8.057, 10.157, 8.062], [0.032, 4.436, 8.074], [-6.098, 8.565, 8.008], [-1.948, 2.806, 8.041], [-10.015, 8.532, 8.022], [-2.023, 8.506, 8.059], [-4.203, 5.946, 9.74], [-8.19, 5.613, 9.89], [-6.265, 6.986, 10.006], [-2.09, 6.942, 10.042], [-7.969, 11.419, 10.124], [0.802, 5.274, 10.195], [-10.045, 7.101, 10.112], [-1.851, 1.52, 10.237], [-2.094, 4.249, 11.423], [-0.119, 7.188, 11.492], [1.694, 3.361, 11.62], [-8.296, 4.335, 11.86], [-5.151, 5.721, 11.992], [-8.187, 10.203, 12.162], [-6.371, 8.404, 12.194], [-2.953, 7.78, 12.354], [0.442, 5.102, 12.731], [-9.156, 6.642, 12.832], [-4.471, 3.6, 12.837], [-0.281, 1.965, 12.928], [-7.524, 11.281, 14.274], [-0.932, 4.29, 14.429], [-6.862, 7.106, 14.492], [-1.811, 8.577, 14.646], [0.914, 7.257, 14.769], [-4.669, 9.816, 14.878], [-9.746, 9.102, 14.866], [-3.903, 5.671, 14.946], [-0.314, 2.091, 15.857], [-7.233, 9.288, 16.198], [-1.376, 6.372, 16.28], [-6.354, 5.004, 16.347], [0.43, 4.579, 16.926], [-4.606, 3.207, 17.109], [-5.569, 7.458, 17.03], [-10.57, 6.116, 16.894], [2.968, 5.386, 16.893], [-2.086, 3.84, 16.876], [-3.092, 8.19, 17.056], [-8.094, 6.818, 16.95], [1.176, 7.088, 17.814], [-3.78, 5.698, 17.938], [-4.846, 9.996, 17.89], [-9.81, 8.57, 17.858], [-0.303, 2.112, 19.19], [-1.272, 6.427, 19.411], [-6.328, 4.999, 19.481], [-7.324, 9.259, 19.387], [1.699, 4.995, 19.35], [-3.212, 3.557, 19.389], [-4.315, 7.871, 19.467], [-9.326, 6.427, 19.39], [1.269, 7.131, 20.896], [-3.758, 5.719, 20.906], [-4.818, 9.99, 20.976], [-9.941, 8.529, 20.877], [2.996, 5.288, 21.732], [-2.06, 3.911, 21.805], [-3.088, 8.255, 21.976], [-8.065, 6.836, 21.809], [-10.55, 6.072, 21.839], [0.446, 4.661, 21.806], [-4.581, 3.228, 21.759], [-5.522, 7.423, 21.891]]}}], "notes_on_the_results": {"notes": ["in all of its cells the two crystals have mixed, so the interface isn't abrupt: the barrier there is that of the mixed layer found, and not of the contact's own crystal and face, and the interface energy includes the heat of that reaction, as far as this thin cell and short search let it go", "the search could add or remove atoms at the chemical potentials given, as if from a reservoir, and the interface energy includes what that gained; had the two crystals been their only source, with pure elements left over or the alloy's proportions shifted, the same cells would give 0.26 J/m², or less if those elements reacted in turn"]}, "run_times": ["structure search with the learned potential PET-MAD, 3 runs (133 to 172 atoms): 585 to 1,019 s each on 16 vCPUs (AMD EPYC).", "r²SCAN relaxation in our DFT code, 3 runs (133 to 172 atoms): 191 to 294 s each on 16 vCPUs (AMD EPYC, Intel Xeon).", "r²SCAN single point in our DFT code (133 atoms): 1,208 s on 16 vCPUs (Intel Xeon).", "r²SCAN single point in our DFT code, 2 runs (168 to 172 atoms): 198 to 244 s each on 16 vCPUs (AMD EPYC, Intel Xeon)."]}